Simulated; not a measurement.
{"formula": "Fe4Ir", "space_group": "I4/m", "property": "magnetocrystalline anisotropy and orbital moments", "method": {"name": "r²SCAN with spin–orbit coupling, in the projected form, by second variation, summed by tetrahedra, without the spins' canting", "program": "dft", "known_error": "On 20 ferromagnetic metals in our tests, given their measured structures and orders, it had the measured easy direction for 16 and the anisotropy constant within a factor of two for 10, but another order can reverse its sign. r²SCAN has no unique form for spins that can tilt. On 60 random magnets with small cells, in the DFT code but with smearing, older PAW data and coarser k-meshes, the spin–orbit part in its multicollinear form, which we trust less, differed from the projected form's by a median of 21%, and had the other sign for 6."}, "notes": ["With so heavy an element, second variation can be a third off a self-consistent result.", "The anisotropy is for 0 K, and includes the dipolar energy. We haven't tested the orbital moments against measurements.", "The remaining notes are on the crystal's structure and ground state.", "r²SCAN puts the magnetic metals Cr, Fe and Co too low in energy beside many of their compounds, so one that has been made can seem unstable, most of all where that element is among its competing phases.", "The magnetic orders were compared without spin–orbit coupling, which is strong on Ir, and can change which is lowest.", "r²SCAN can give a metal moments that are too large, or that the real one lacks, and can choose the wrong order."], "values": {"anisotropy_constant_MJ_per_m3": -5.51, "anisotropy_energy_meV_per_magnetic_atom": -0.54, "easy_plane_at_right_angles_to": "c", "direction_is_clear_of_the_k_point_error": true, "field_that_turns_it_out_of_the_plane_T": 6.2, "spin_magnetisation_T": 2.25, "orbital_moments_μB": {"spins along c": {"Fe": 0.082, "Ir": 0.071}, "spins along a": {"Fe": 0.074, "Ir": 0.071}}}, "structure": {"cell": {"a": 6.541, "c": 2.91}, "sites": [["Fe", "8h", 0.1946, 0.3977, 0], ["Ir", "2a", 0, 0, 0]], "relaxed_in": "r²SCAN", "starting_structure": "a calculated one from the Alexandria database"}, "ground_state": {"method": "r²SCAN", "program": "dft", "energy_above_hull_meV_per_atom": 5, "magnetic_order": "ferromagnetic"}, "notes_on_the_results": {"notes": ["Spin–orbit coupling is added to the collinear state by second variation. In r²SCAN the spin moments within atomic spheres are Fe 2.94, Ir 0.78 μB. The magnetic atoms are taken to be those of Fe.", "The spins lie in the plane at right angles to c. Along c they cost 0.54 meV per magnetic atom more, so K = −5.51 MJ/m³, to within about 0.34 from the k-points and how they are summed.", "In meV per magnetic atom, the energy along a less that along c is made of −0.48 from spin–orbit coupling in second variation with smearing, −0.07 from removing the smearing and +0.01 from the dipolar fields between the atoms (without a sample's shape). Half the change in each element's spin–orbit energy is Fe +0.08, Ir −0.43. That splits what two elements cause together equally between them, and would add up to the first part if second order were exact.", "Orbital moments are means over a site's atoms, projected on orthogonalised (Löwdin) atomic orbitals, in second variation, and positive where parallel to the atom's spin.", "As a magnet it has no easy axis, and so no magnetic hardness.", "The dipolar part is summed over the spin density of the run without spin–orbit coupling. It leaves out each atom's field on itself, taking an atom to be all the points that lie nearest to it.", "In its projected form, r²SCAN sees the spin density only along the direction that is being tested, so a tilt of the spins away from that direction has no exchange field. Symmetry lets the spins cant when they lie along some of these directions. The projected form leaves out the energy of that canting, which can exceed the whole anisotropy, and reverse its sign.", "The finest k-mesh has 17,496 points. The directions' energies are summed on it by tetrahedra, which have no smearing but converge more slowly with the k-mesh. The density, the spin and orbital moments and the elements' shares have a Gaussian smearing of 0.1 eV. The PAW data and the cutoff, of 627 eV, are the defaults of the DFT code."]}, "run_times": {"this_property": ["r²SCAN single point (5 atoms, 648 k-points, spin-polarised): 16 s on 4 vCPUs (Intel Xeon).", "NumPy and SciPy, dipolar sum over the spin density: 3 s on 4 vCPUs (Intel Xeon).", "r²SCAN single point with force-theorem magnetic anisotropy, continued from the converged state, 2 runs (5 atoms, 648 k-points, spin-polarised): 2.6 min (5,184-point k-mesh for the non-self-consistent bands) and 6.2 min (17,496-point k-mesh for the non-self-consistent bands) on 4 vCPUs (Intel Xeon).", "Together these used 37 vCPU-minutes."]}}